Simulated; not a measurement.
{"formula": "Ca3Au2As", "space_group": "P-3m1", "property": "relaxed structure and formation energy", "method": {"name": "r²SCAN", "program": "dft", "known_error": "On alloys and other crystals with few anions or none in our tests, it missed measured formation enthalpies by 0.05 eV per atom and volumes by 1.5% on average. Its competing phases and elements may have used any of our builds. Put on one zero, their energies agreed within 0.13 meV per atom in nine of ten, but about one magnetic run in fifty ended in another state."}, "notes": ["A learned potential took the relaxation's first steps, and DFT finished it. No distortion of lower symmetry was looked for, except any that an order of spins or orbitals brings, so the crystal may be unstable against one.", "The values with spin–orbit coupling rest on a further run, with no atom moved. All the others leave it out.", "The hull is built from a list of measured and predicted phases of these elements, in the same method. Most of those were relaxed by a learned potential and then loosely by DFT, which in a few left the potential's cell as it was.", "In our tests the cohesive energies of 22 transition metals missed by 0.4 eV per atom on average, and a compound carries its elements' errors in proportion.", "The states at the Fermi level are averaged over about 0.1 eV.", "A label such as Ca1 counts that element's sites, in the structure's order.", "The formation energy is relative to fcc Ca, fcc Au and black As (not its usual form).", "Our list of phases has no other structure of this formula, so none was compared."], "structure": {"cell": {"a": 5.045, "c": 6.435}, "sites": [["Ca", "1a", 0, 0, 0], ["Ca", "2d", "1/3", "2/3", 0.3437], ["Au", "2d", "1/3", "2/3", 0.8737], ["As", "1b", 0, 0, 0.5]], "relaxed_in": "r²SCAN", "before_relaxation": {"source": "a calculated one from the Alexandria database", "space_group": "P-3m1", "cell": {"a": 5.096, "c": 6.415}, "sites": [["Ca", "1a", 0, 0, 0], ["Ca", "2d", "1/3", "2/3", 0.3432], ["Au", "2d", "1/3", "2/3", 0.8627], ["As", "1b", 0, 0, 0.5]]}}, "values": {"formation_energy_eV_per_atom": -0.988, "energy_above_hull_meV_per_atom": 68, "cohesive_energy_eV_per_atom": 3.65, "band_gap_eV": 0.0, "states_at_fermi_level_per_eV_per_atom": 0.4, "unenhanced_sommerfeld_coefficient_mJ_per_K2_per_mol_of_atoms": 0.94, "density_g_per_cm3": 6.9, "volume_Å3_per_atom": 23.64, "magnetic_order": "none", "formation_energy_with_spin_orbit_eV_per_atom": -0.982, "band_gap_with_spin_orbit_eV": 0.0, "states_at_fermi_level_with_spin_orbit_per_eV_per_atom": 0.43, "dimensions_of_bonding": 3, "is_polar": false, "nearest_neighbours_Å": {"Ca–Au": 3.02, "Ca–As": 3.08}, "neighbours": {"Ca1": "6 Au at 3.02 Å and 2 As at 3.22 Å", "Ca2": "5 Au (1 at 3.02, 3 at 3.23 and 1 at 3.41 Å), 3 As at 3.08 Å and 3 Ca at 3.54 Å", "Au": "8 Ca (4 at 3.02, 3 at 3.23 and 1 at 3.41 Å) and 3 Au at 3.34 Å", "As": "8 Ca (6 at 3.08 and 2 at 3.22 Å) [AsCa₈ cube]"}, "lowest_mixture_of_other_formulas": [{"formula": "Ca8AuAs5", "space_group": "I-4", "share_of_atoms": 0.467, "formation_energy_eV_per_atom": -1.317, "structure_is_by_analogy": true}, {"formula": "Ca7Au10", "space_group": "Cmce", "share_of_atoms": 0.378, "formation_energy_eV_per_atom": -0.817, "structure_is_by_analogy": true}, {"formula": "CaAu", "space_group": "P2_1/m", "share_of_atoms": 0.156, "formation_energy_eV_per_atom": -0.853, "structure_is_by_analogy": true}], "energy_above_that_mixture_meV_per_atom": 68}, "notes_on_the_results": {"notes": ["Through its 2 As, Ca1 shares corners with 14 Ca (Ca–As–Ca 71 to 180°). Through its 3 As, Ca2 shares edges with 3 Ca, and corners with 15 Ca (Ca–As–Ca 71 to 180°). That count leaves out Au.", "No lower state came from starting with parallel spins."]}, "run_times": {"relaxation_and_ground_state": ["The learned potential PET-MAD, first guess at the structure, which DFT may not use (6 atoms): 12 s on 4 vCPUs (AMD EPYC).", "r²SCAN single point, 5 runs (6 atoms): from 7 s (288 k-points, light settings) to 13 s (800 k-points) on 4 vCPUs (AMD EPYC), summing to 48 s.", "r²SCAN relaxation (6 atoms, 288 k-points, 5 steps): 13 s on 4 vCPUs (AMD EPYC).", "r²SCAN single point with band energies (6 atoms, 384 k-points, bands at 208 k-points): 15 s on 4 vCPUs (AMD EPYC).", "r²SCAN single point with density of states (6 atoms, 144 k-points, 1,152-point k-mesh for the density of states): 10 s on 4 vCPUs (AMD EPYC).", "r²SCAN+SOC single point with density of states (6 atoms, 144 k-points, 1,152-point k-mesh for the density of states): 25 s on 16 vCPUs (AMD EPYC).", "Together these used 13 vCPU-minutes."]}}